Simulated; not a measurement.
{"formula": "AgMoCl4", "space_group": "C2/c", "property": "relaxed structure and formation energy", "method": {"name": "r²SCAN+U+rVV10 (U = 2.7 eV on Mo)", "program": "dft", "known_error": "On oxides and halides with a U in our tests, it missed measured formation enthalpies by 0.03 eV per atom and volumes by 2% on average. Its competing phases and elements may have used any of our builds. Put on one zero, their energies agreed within 0.13 meV per atom in nine of ten, but about one magnetic run in fifty ended in another state."}, "notes": ["The hull is built from a list of measured and predicted phases of these elements, in the same method. Most of those were relaxed by a learned potential and then loosely by DFT, which in a few left the potential's cell as it was.", "The energies of the metals with a U, and of O₂, F₂ and Cl₂, each have a shift that is fitted to measured formation enthalpies.", "A label such as Cl1 counts that element's sites, in the structure's order.", "The formation energy is relative to fcc Ag, Mo's fitted energy and Cl₂'s fitted energy.", "Our list of phases has no other structure of this formula, so none was compared.", "Its gap is called direct or indirect in the zone of the magnetic cell, which is twice as large as the crystal's primitive cell and folds its bands.", "r²SCAN+U+rVV10 can choose the wrong magnetic order, or give one to a crystal that really has none."], "caution": "Some of these results are doubtful; see the notes after them.", "values": {"formation_energy_eV_per_atom": -1.054, "energy_above_hull_meV_per_atom": 24, "band_gap_eV": 2.8, "gap_is_direct": false, "least_direct_gap_eV": 2.93, "density_g_per_cm3": 3.94, "volume_Å3_per_atom": 24.29, "magnetic_order": "antiferromagnetic", "kind_of_order_is_decided_in_this_method": true, "net_moment_μB_per_formula_unit": 0.0, "dimensions_of_bonding": 2, "is_polar": false, "nearest_neighbours_Å": {"Mo–Cl": 2.44, "Ag–Cl": 2.63}, "neighbours": {"Ag": "6 Cl (2 at 2.63, 2 at 2.72 and 2 at 2.95 Å) [AgCl₆ octahedron, uneven bonds, angles 75 to 103°]", "Mo": "6 Cl (2 at 2.44, 2 at 2.49 and 2 at 2.52 Å) [MoCl₆ octahedron, angles 85 to 93°]", "Cl1": "1 Mo at 2.44 Å and 2 Ag at 2.63 and 2.72 Å", "Cl2": "2 Mo at 2.49 and 2.52 Å (95° apart) and 1 Ag at 2.95 Å"}, "shortest_distances_of_other_pairs_Å": {"Ag–Ag": 3.56, "Mo–Mo": 3.7, "Ag–Mo": 3.82}, "lowest_mixture_of_other_formulas": [{"formula": "MoCl3", "space_group": "C2/m", "share_of_atoms": 0.667, "formation_energy_eV_per_atom": -1.308, "structure_is_from": "the Materials Project"}, {"formula": "AgCl", "space_group": "Fm-3m", "share_of_atoms": 0.333, "formation_energy_eV_per_atom": -0.617, "structure_is_from": "the Materials Project"}], "energy_above_that_mixture_meV_per_atom": 24}, "structure": {"cell": {"a": 12.422, "b": 7.933, "c": 6.347, "beta": 111.24}, "sites": [["Ag", "4e", 0, 0.1014, 0.25], ["Mo", "4e", 0, 0.6194, 0.25], ["Cl", "8f", 0.1214, 0.1634, 0.9945], ["Cl", "8f", 0.1211, 0.3968, 0.5122]], "relaxed_in": "r²SCAN+U+rVV10 (U = 2.7 eV on Mo)", "before_relaxation": {"source": "a calculated one from the Alexandria database", "space_group": "C2/c", "cell": {"a": 13.485, "b": 8.209, "c": 6.364, "beta": 109.29}, "sites": [["Ag", "4e", 0, 0.0936, 0.25], ["Mo", "4e", 0, 0.6162, 0.25], ["Cl", "8f", 0.1089, 0.1731, 0.9846], ["Cl", "8f", 0.1085, 0.4017, 0.5041]]}}, "notes_on_the_results": {"notes": ["DFT reaches this structure both by itself and after a learned potential has taken the relaxation's first steps. No distortion of lower symmetry was looked for, except any that an order of spins or orbitals brings, so the crystal may be unstable against one.", "Through its 6 Cl, Ag shares edges with 2 Ag and 4 Mo. Through its 6 Cl, Mo shares edges with 4 Ag and 2 Mo.", "The strongest bonds, judged by their lengths, form layers, and the shortest contact between those is Cl–Cl at 3.45 Å.", "Occupations of the d shells' natural orbitals, out of 1 for each spin, with U = 2.7 eV on Mo: Mo, majority 0.99 × 3, 0.36, 0.35 and minority 0.29, 0.28, 0.10, 0.09 × 2.", "A U works against bonds between atoms of Mo or W, and favours moments in their place. In our tests the U stretched the Mo–Mo pairs of four halides 0.6 to 0.7 Å beyond their measured lengths, which r²SCAN alone missed by 0.2 to 0.3. It stretched two other crystals' by 0.2, and left several as they were. In this crystal, atoms of Mo or W have moments, and their polyhedra share edges or faces. Not all such neighbours really bond. But if these do, their moments, their couplings and the gap may be false, and a form with shorter bonds may be more stable.", "The gap in r²SCAN+U+rVV10 may be too narrow, but a U on Mo or W can also open a gap in a crystal that is really a metal."]}, "run_times": {"relaxation_and_ground_state": ["The learned potential PET-MAD, first guess at the structure, which DFT may not use (12 atoms): 9 s on 4 vCPUs (Intel Xeon).", "r²SCAN+U+rVV10 single point, 11 runs (12 atoms, spin-polarised): from 11 s (24 k-points, light settings) to 46 s (36 k-points) on 4 vCPUs (Intel Xeon), summing to 3.6 min.", "r²SCAN+U+rVV10 single point, 13 runs (spin-polarised, light settings): from 5 s (12 atoms, 60 k-points) to 54 s (24 atoms, 30 k-points) on 16 vCPUs, summing to 3.2 min.", "r²SCAN+U+rVV10 search for the lowest filling of the orbitals (12 atoms, 9 k-points, spin-polarised, light settings): 4.6 min on 4 vCPUs (Intel Xeon).", "r²SCAN+U+rVV10 relaxation, 9 runs (spin-polarised): from 8 s (12 atoms, 24 k-points, 6 steps) to 45 s (24 atoms, 16 k-points, 7 steps) on 16 vCPUs, summing to 3.0 min.", "r²SCAN+U+rVV10 single point (12 atoms, 24 k-points, light settings): 24 s on 4 vCPUs (Intel Xeon).", "r²SCAN+U+rVV10 single point with band energies, 3 runs (24 atoms, 96 k-points, spin-polarised): from 64 s (bands at 45 k-points) to 1.7 min (bands at 110 k-points) on 16 vCPUs (Intel Xeon), summing to 4.4 min.", "Together these used 3.4 vCPU-hours."]}}